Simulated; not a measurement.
{"material": "amorphous HfMgO₃ on GaN", "family": "amorphous insulators on GaN and silicon carbide", "design": {"channel": "GaN", "host": "Mg", "guest": "Hf", "share": 0.5, "nitrogen": 0}, "what": "one periodic stack of amorphous HfMgO₃ and GaN(0001), with two interfaces", "formula": "Ga120Hf23Mg23H18N120O78", "method": "Quenched from the melt with the learned potential PET-MAD, and partly relaxed in r²SCAN with the channel's inner planes held. The barriers use this stack's line-up, HSE06 edges for the channel, and dielectric-dependent PBE0 edges for the vibrating glass. The channel is two mirrored halves, whose backs are capped with hydrogen and face each other across a gap.", "check_against_measurements": {"summary": "Barriers for holes were compared with 18 photoemission values from three groups, mostly of simple oxides on GaN. A change of insulator within one group's values was 0.63 eV off, against 1.03 eV for predicting no change, but among the metal oxides alone it was hardly better than predicting no change. Barriers for electrons failed the same check (1.6 eV off, no better than no change), and oxynitrides, the interface's own dipole and the other properties are unchecked.", "properties": {"barrier for holes": {"bar": "missed, with an error in a change of 0.63 eV, where 0.5 was allowed and predicting no change gives 1.03", "least_change_taken_as_resolved": "0.65 eV"}}, "failed": {"barrier for electrons": "an error in a change of 1.63 eV, against a bar of 0.50 and 1.60 for predicting no change"}}, "known_limit": "Against 12 measured cases on GaN and SiC, ten of this method's conduction edges were within about 0.8 eV, as often high as low. MgO's was about 3 eV too low, and that of an oxide of Al and Ti 1.5 eV too high. So a change in the barrier for electrons between insulators was no better than predicting none.", "caveats": ["By our own rule, a cell is partly crystallised if its cations' strongest Bragg peak is over half a perfect crystal's. Glassy ones have 0.15 to 0.4 of it, and some lie between.", "The hybrid's gaps of these glasses can miss those of real films by about 2 eV either way. Silica's is 9.9 eV against a measured 8.9 (Afanas'ev and Stesmans, 2000), and MgO's barriers on GaN are 2.3 eV for holes and 0.1 for electrons, against a measured 1.2 and 2.8 (Supardan and colleagues, 2019)."], "against_photoemission": "This very pair wasn't compared. In the check's HfO₂ on GaN, the barrier for holes is 0.31 eV above the median of 2 series of measurements (whose values span 1.3 eV). In the check's MgO on GaN, the insulator's conduction edge over the channel's valence edge is 2.91 eV below one group's measured value, and the barrier for holes is 1.12 eV above one group's measured value. This design may miss by another amount.", "quench_ps": 13.8, "partly_crystallised": false, "strongest_bragg_peak_of_the_cations": 0.408, "barriers_ev": {"electrons": 1.983, "holes": 1.03}, "r2scan_gap_at_one_k_point_ev": 2.017, "largest_force_left_ev_angstrom": 0.051, "structure_from_learned_potential": {"lattice_angstrom": [[9.567, 5.524, 0.0], [-9.567, 5.524, 0.0], [0.0, 0.0, 46.467]], "sites_fractional": [["Ga", 0.0018, 0.5023, 0.5965], ["Ga", 0.1695, 0.8384, 0.6034], ["Ga", 0.0007, 0.0014, 0.6026], ["Ga", 0.1729, 0.3352, 0.6027], ["Ga", 0.3383, 0.6692, 0.6036], ["Ga", 0.3362, 0.1706, 0.6039], ["Ga", 0.5037, 0.5029, 0.6041], ["Ga", 0.6691, 0.8366, 0.6045], ["Ga", 0.5029, 0.0031, 0.6051], ["Ga", 0.6659, 0.3333, 0.6054], ["Ga", 0.8373, 0.6735, 0.6049], ["Ga", 0.8306, 0.1668, 0.604], ["N", 0.1698, 0.6697, 0.5903], ["N", 0.3372, 0.003, 0.5901], ["N", 0.1679, 0.1671, 0.5894], ["N", 0.3373, 0.5029, 0.5893], ["N", 0.5028, 0.8371, 0.5903], ["N", 0.5037, 0.3371, 0.5901], ["N", 0.6697, 0.6701, 0.5904], ["N", 0.8346, 0.0032, 0.5898], ["N", 0.6674, 0.1698, 0.59], ["N", 0.8334, 0.5023, 0.5912], ["N", 0.0022, 0.8354, 0.5893], ["N", 0.0016, 0.3337, 0.5908], ["Ga", 0.1692, 0.6691, 0.5472], ["Ga", 0.3346, 0.001, 0.5482], ["Ga", 0.1671, 0.1661, 0.5476], ["Ga", 0.3346, 0.5006, 0.5477], ["Ga", 0.5011, 0.8346, 0.5483], ["Ga", 0.5003, 0.3338, 0.5482], ["Ga", 0.6667, 0.6672, 0.5483], ["Ga", 0.8331, 0.9998, 0.5479], ["Ga", 0.6661, 0.1668, 0.5482], ["Ga", 0.8308, 0.5001, 0.5477], ["Ga", 0.0001, 0.8336, 0.5477], ["Ga", 1.0, 0.3312, 0.5473], ["N", 0.0, 0.5, 0.5342], ["N", 0.1667, 0.8333, 0.5342], ["N", 0.0, 0.0, 0.5342], ["N", 0.1667, 0.3333, 0.5342], ["N", 0.3333, 0.6667, 0.5342], ["N", 0.3333, 0.1667, 0.5342], ["N", 0.5, 0.5, 0.5342], ["N", 0.6667, 0.8333, 0.5342], ["N", 0.5, 0.0, 0.5342], ["N", 0.6667, 0.3333, 0.5342], ["N", 0.8333, 0.6667, 0.5342], ["N", 0.8333, 0.1667, 0.5342], ["Ga", 0.0, 0.5, 0.492], ["Ga", 0.1667, 0.8333, 0.492], ["Ga", 0.0, 0.0, 0.492], ["Ga", 0.1667, 0.3333, 0.492], ["Ga", 0.3333, 0.6667, 0.492], ["Ga", 0.3333, 0.1667, 0.492], ["Ga", 0.5, 0.5, 0.492], ["Ga", 0.6667, 0.8333, 0.492], ["Ga", 0.5, 0.0, 0.492], ["Ga", 0.6667, 0.3333, 0.492], ["Ga", 0.8333, 0.6667, 0.492], ["Ga", 0.8333, 0.1667, 0.492], ["N", 0.1667, 0.6667, 0.4783], ["N", 0.3333, 1.0, 0.4783], ["N", 0.1667, 0.1667, 0.4783], ["N", 0.3333, 0.5, 0.4783], ["N", 0.5, 0.8333, 0.4783], ["N", 0.5, 0.3333, 0.4783], ["N", 0.6667, 0.6667, 0.4783], ["N", 0.8333, 1.0, 0.4783], ["N", 0.6667, 0.1667, 0.4783], ["N", 0.8333, 0.5, 0.4783], ["N", 0.0, 0.8333, 0.4783], ["N", 1.0, 0.3333, 0.4783], ["Ga", 0.1667, 0.6667, 0.4361], ["Ga", 0.3333, 1.0, 0.4361], ["Ga", 0.1667, 0.1667, 0.4361], ["Ga", 0.3333, 0.5, 0.4361], ["Ga", 0.5, 0.8333, 0.4361], ["Ga", 0.5, 0.3333, 0.4361], ["Ga", 0.6667, 0.6667, 0.4361], ["Ga", 0.8333, 1.0, 0.4361], ["Ga", 0.6667, 0.1667, 0.4361], ["Ga", 0.8333, 0.5, 0.4361], ["Ga", 0.0, 0.8333, 0.4361], ["Ga", 1.0, 0.3333, 0.4361], ["N", 0.0, 0.5, 0.4224], ["N", 0.1667, 0.8333, 0.4224], ["N", 0.0, 0.0, 0.4224], ["N", 0.1667, 0.3333, 0.4224], ["N", 0.3333, 0.6667, 0.4224], ["N", 0.3333, 0.1667, 0.4224], ["N", 0.5, 0.5, 0.4224], ["N", 0.6667, 0.8333, 0.4224], ["N", 0.5, 0.0, 0.4224], ["N", 0.6667, 0.3333, 0.4224], ["N", 0.8333, 0.6667, 0.4224], ["N", 0.8333, 0.1667, 0.4224], ["Ga", 0.0, 0.5, 0.3802], ["Ga", 0.1667, 0.8333, 0.3802], ["Ga", 0.0, 0.0, 0.3802], ["Ga", 0.1667, 0.3333, 0.3802], ["Ga", 0.3333, 0.6667, 0.3802], ["Ga", 0.3333, 0.1667, 0.3802], ["Ga", 0.5, 0.5, 0.3802], ["Ga", 0.6667, 0.8333, 0.3802], ["Ga", 0.5, 0.0, 0.3802], ["Ga", 0.6667, 0.3333, 0.3802], ["Ga", 0.8333, 0.6667, 0.3802], ["Ga", 0.8333, 0.1667, 0.3802], ["N", 0.1667, 0.6667, 0.3665], ["N", 0.3333, 1.0, 0.3665], ["N", 0.1667, 0.1667, 0.3665], ["N", 0.3333, 0.5, 0.3665], ["N", 0.5, 0.8333, 0.3665], ["N", 0.5, 0.3333, 0.3665], ["N", 0.6667, 0.6667, 0.3665], ["N", 0.8333, 1.0, 0.3665], ["N", 0.6667, 0.1667, 0.3665], ["N", 0.8333, 0.5, 0.3665], ["N", 0.0, 0.8333, 0.3665], ["N", 1.0, 0.3333, 0.3665], ["H", 0.3333, 1.0, 0.3445], ["H", 0.1667, 0.1667, 0.3445], ["H", 0.3333, 0.5, 0.3445], ["H", 0.5, 0.8333, 0.3445], ["H", 0.6667, 0.6667, 0.3445], ["H", 0.6667, 0.1667, 0.3445], ["H", 0.8333, 0.5, 0.3445], ["H", 0.0, 0.8333, 0.3445], ["H", 1.0, 0.3333, 0.3445], ["Ga", 0.9993, 0.504, 0.0024], ["Ga", 0.1697, 0.837, 0.0005], ["Ga", 0.0003, 0.0011, 0.0003], ["Ga", 0.1692, 0.334, 0.0001], ["Ga", 0.3345, 0.6678, 0.0003], ["Ga", 0.3338, 0.1674, 0.0007], ["Ga", 0.5011, 0.5026, 0.9984], ["Ga", 0.6673, 0.8338, 0.0009], ["Ga", 0.5003, 0.0026, 0.9986], ["Ga", 0.6684, 0.3351, 0.9985], ["Ga", 0.8329, 0.6675, 0.9987], ["Ga", 0.8309, 0.166, 0.001], ["N", 0.1685, 0.6686, 0.0145], ["N", 0.3358, 0.0029, 0.0143], ["N", 0.1665, 0.1671, 0.0142], ["N", 0.3349, 0.5007, 0.0135], ["N", 0.5009, 0.8356, 0.0135], ["N", 0.5018, 0.3364, 0.0128], ["N", 0.6666, 0.6669, 0.0135], ["N", 0.8335, 0.0006, 0.0142], ["N", 0.6661, 0.1687, 0.0136], ["N", 0.8314, 0.5017, 0.014], ["N", 0.9994, 0.8336, 0.013], ["N", 0.0008, 0.3344, 0.0134], ["Ga", 0.1674, 0.6673, 0.0562], ["Ga", 0.3341, 0.0004, 0.0559], ["Ga", 0.1668, 0.1667, 0.056], ["Ga", 0.334, 0.5002, 0.0556], ["Ga", 0.5001, 0.8341, 0.0556], ["Ga", 0.5007, 0.3341, 0.0553], ["Ga", 0.6666, 0.6662, 0.0556], ["Ga", 0.8335, 1.0, 0.0561], ["Ga", 0.6661, 0.167, 0.0556], ["Ga", 0.8323, 0.5001, 0.0559], ["Ga", 0.9997, 0.833, 0.0555], ["Ga", 0.0004, 0.3333, 0.0559], ["N", 0.0, 0.5, 0.0697], ["N", 0.1667, 0.8333, 0.0697], ["N", 0.0, 0.0, 0.0697], ["N", 0.1667, 0.3333, 0.0697], ["N", 0.3333, 0.6667, 0.0697], ["N", 0.3333, 0.1667, 0.0697], ["N", 0.5, 0.5, 0.0697], ["N", 0.6667, 0.8333, 0.0697], ["N", 0.5, 0.0, 0.0697], ["N", 0.6667, 0.3333, 0.0697], ["N", 0.8333, 0.6667, 0.0697], ["N", 0.8333, 0.1667, 0.0697], ["Ga", 0.0, 0.5, 0.1118], ["Ga", 0.1667, 0.8333, 0.1118], ["Ga", 0.0, 0.0, 0.1118], ["Ga", 0.1667, 0.3333, 0.1118], ["Ga", 0.3333, 0.6667, 0.1118], ["Ga", 0.3333, 0.1667, 0.1118], ["Ga", 0.5, 0.5, 0.1118], ["Ga", 0.6667, 0.8333, 0.1118], ["Ga", 0.5, 0.0, 0.1118], ["Ga", 0.6667, 0.3333, 0.1118], ["Ga", 0.8333, 0.6667, 0.1118], ["Ga", 0.8333, 0.1667, 0.1118], ["N", 0.1667, 0.6667, 0.1256], ["N", 0.3333, 1.0, 0.1256], ["N", 0.1667, 0.1667, 0.1256], ["N", 0.3333, 0.5, 0.1256], ["N", 0.5, 0.8333, 0.1256], ["N", 0.5, 0.3333, 0.1256], ["N", 0.6667, 0.6667, 0.1256], ["N", 0.8333, 1.0, 0.1256], ["N", 0.6667, 0.1667, 0.1256], ["N", 0.8333, 0.5, 0.1256], ["N", 0.0, 0.8333, 0.1256], ["N", 1.0, 0.3333, 0.1256], ["Ga", 0.1667, 0.6667, 0.1677], ["Ga", 0.3333, 1.0, 0.1677], ["Ga", 0.1667, 0.1667, 0.1677], ["Ga", 0.3333, 0.5, 0.1677], ["Ga", 0.5, 0.8333, 0.1677], ["Ga", 0.5, 0.3333, 0.1677], ["Ga", 0.6667, 0.6667, 0.1677], ["Ga", 0.8333, 1.0, 0.1677], ["Ga", 0.6667, 0.1667, 0.1677], ["Ga", 0.8333, 0.5, 0.1677], ["Ga", 0.0, 0.8333, 0.1677], ["Ga", 1.0, 0.3333, 0.1677], ["N", 0.0, 0.5, 0.1815], ["N", 0.1667, 0.8333, 0.1815], ["N", 0.0, 0.0, 0.1815], ["N", 0.1667, 0.3333, 0.1815], ["N", 0.3333, 0.6667, 0.1815], ["N", 0.3333, 0.1667, 0.1815], ["N", 0.5, 0.5, 0.1815], ["N", 0.6667, 0.8333, 0.1815], ["N", 0.5, 0.0, 0.1815], ["N", 0.6667, 0.3333, 0.1815], ["N", 0.8333, 0.6667, 0.1815], ["N", 0.8333, 0.1667, 0.1815], ["Ga", 0.0, 0.5, 0.2236], ["Ga", 0.1667, 0.8333, 0.2236], ["Ga", 0.0, 0.0, 0.2236], ["Ga", 0.1667, 0.3333, 0.2236], ["Ga", 0.3333, 0.6667, 0.2236], ["Ga", 0.3333, 0.1667, 0.2236], ["Ga", 0.5, 0.5, 0.2236], ["Ga", 0.6667, 0.8333, 0.2236], ["Ga", 0.5, 0.0, 0.2236], ["Ga", 0.6667, 0.3333, 0.2236], ["Ga", 0.8333, 0.6667, 0.2236], ["Ga", 0.8333, 0.1667, 0.2236], ["N", 0.1667, 0.6667, 0.2373], ["N", 0.3333, 1.0, 0.2373], ["N", 0.1667, 0.1667, 0.2373], ["N", 0.3333, 0.5, 0.2373], ["N", 0.5, 0.8333, 0.2373], ["N", 0.5, 0.3333, 0.2373], ["N", 0.6667, 0.6667, 0.2373], ["N", 0.8333, 1.0, 0.2373], ["N", 0.6667, 0.1667, 0.2373], ["N", 0.8333, 0.5, 0.2373], ["N", 0.0, 0.8333, 0.2373], ["N", 1.0, 0.3333, 0.2373], ["H", 0.3333, 1.0, 0.2593], ["H", 0.1667, 0.1667, 0.2593], ["H", 0.3333, 0.5, 0.2593], ["H", 0.5, 0.8333, 0.2593], ["H", 0.6667, 0.6667, 0.2593], ["H", 0.6667, 0.1667, 0.2593], ["H", 0.8333, 0.5, 0.2593], ["H", 0.0, 0.8333, 0.2593], ["H", 1.0, 0.3333, 0.2593], ["Mg", 0.323, 0.1788, 0.7143], ["O", 0.0231, 0.5028, 0.7324], ["O", 0.3357, 0.3175, 0.9126], ["O", 0.0023, 0.9291, 0.752], ["Mg", 0.3346, 0.0079, 0.6631], ["O", 0.0081, 0.1801, 0.6872], ["O", 0.3426, 0.0783, 0.7467], ["O", 0.8317, 0.1648, 0.9607], ["O", 0.3264, 0.9911, 0.8647], ["O", 0.5961, 0.1046, 0.8132], ["Mg", 0.2524, 0.6264, 0.8747], ["Hf", 0.2246, 0.667, 0.7188], ["O", 0.1881, 0.1572, 0.8602], ["O", 0.3101, 0.8185, 0.912], ["Mg", 0.3409, 0.005, 0.9378], ["O", 0.1364, 0.693, 0.8547], ["Hf", 0.8676, 0.767, 0.7298], ["O", 0.9961, 0.0039, 0.6428], ["Hf", 0.0188, 0.8423, 0.6687], ["O", 0.4907, 0.1765, 0.9131], ["O", 0.1784, 0.4838, 0.6939], ["O", 0.7146, 0.9535, 0.7906], ["O", 0.2558, 0.3855, 0.8096], ["Hf", 0.1849, 0.9394, 0.7749], ["O", 0.4382, 0.7717, 0.8568], ["Hf", 0.666, 0.6687, 0.9321], ["O", 0.1822, 0.1013, 0.7919], ["O", 0.5593, 0.0166, 0.7484], ["O", 0.1922, 0.024, 0.9105], ["O", 0.8584, 0.3409, 0.9153], ["Hf", 0.6684, 0.1799, 0.6721], ["O", 0.1976, 0.3395, 0.6417], ["Hf", 0.9768, 0.6901, 0.8358], ["O", 0.4998, 0.6676, 0.6877], ["Mg", 0.2751, 0.2274, 0.8233], ["Mg", 0.4987, 0.1082, 0.777], ["O", 0.4874, 0.1573, 0.6916], ["O", 0.8089, 0.1555, 0.6437], ["O", 0.6832, 0.7705, 0.7389], ["Hf", 0.4276, 0.9382, 0.8386], ["O", 0.1677, 0.5052, 0.9154], ["O", 0.3856, 0.3752, 0.6966], ["O", 0.1897, 0.7775, 0.7479], ["Hf", 0.8344, 0.0085, 0.9362], ["O", 0.6035, 0.3134, 0.7866], ["O", 0.359, 0.627, 0.7403], ["Mg", 0.9982, 0.3428, 0.9467], ["O", 0.6756, 0.5107, 0.9128], ["O", 0.127, 0.5125, 0.788], ["O", 0.8226, 0.3154, 0.699], ["Hf", 0.0648, 0.3746, 0.8204], ["O", 0.9992, 0.1619, 0.9116], ["Hf", 0.8367, 0.014, 0.6692], ["O", 0.7902, 0.8485, 0.9077], ["O", 0.7806, 0.5274, 0.8223], ["Mg", 0.5037, 0.3358, 0.9374], ["O", 0.503, 0.004, 0.6452], ["Mg", 0.031, 0.6122, 0.7685], ["Mg", 0.0151, 0.345, 0.8918], ["Hf", 0.2834, 0.4682, 0.7706], ["O", 0.8545, 0.859, 0.6904], ["O", 0.6592, 0.994, 0.9153], ["O", 0.5118, 0.6932, 0.9115], ["O", 0.9794, 0.7091, 0.7014], ["Mg", 0.6552, 0.1686, 0.9329], ["O", 0.8077, 0.9676, 0.855], ["Hf", 0.1694, 0.6757, 0.9378], ["O", 0.4835, 0.4906, 0.7631], ["O", 0.1686, 0.3323, 0.9597], ["O", 0.1813, 0.0257, 0.6875], ["O", 0.9981, 0.0196, 0.9602], ["Hf", 0.8365, 0.5027, 0.9315], ["O", 0.8349, 0.5937, 0.7528], ["Hf", 0.7015, 0.9654, 0.7493], ["Mg", 0.4953, 0.8341, 0.6674], ["Mg", 0.1507, 0.8403, 0.8864], ["O", 0.6774, 0.8445, 0.6445], ["O", 0.6847, 0.5672, 0.7039], ["O", 0.1677, 0.8485, 0.6427], ["Mg", 0.3321, 0.5023, 0.9351], ["O", 0.8503, 0.6963, 0.644], ["O", 0.3386, 0.9502, 0.8008], ["Hf", 0.6614, 0.3143, 0.8261], ["O", 0.5011, 0.5098, 0.9577], ["Hf", 0.629, 0.8723, 0.8803], ["O", 0.327, 0.1678, 0.9609], ["O", 0.4796, 0.2734, 0.8453], ["Hf", 0.5263, 0.5754, 0.7225], ["O", 0.3375, 0.1767, 0.6432], ["O", 0.8134, 0.6518, 0.959], ["O", 0.0094, 0.6582, 0.913], ["Hf", 0.7696, 0.0803, 0.8246], ["O", 0.6581, 0.3219, 0.6453], ["Mg", 0.6712, 0.5067, 0.7791], ["O", 0.1279, 0.4324, 0.8592], ["O", 0.3443, 0.8354, 0.6942], ["Hf", 0.1724, 0.1656, 0.9349], ["Hf", 0.0009, 0.3107, 0.7168], ["O", 0.6768, 0.8359, 0.9605], ["O", 0.6746, 0.006, 0.6915], ["Hf", 0.3579, 0.1765, 0.8813], ["Mg", 0.9963, 0.0069, 0.8697], ["O", 0.9708, 0.1742, 0.8081], ["Mg", 0.4986, 0.3349, 0.6643], ["O", 0.6737, 0.3397, 0.9584], ["O", 0.1901, 0.8388, 0.9617], ["O", 0.3482, 0.6626, 0.6428], ["Mg", 0.4911, 0.8368, 0.9391], ["O", 0.6194, 0.0291, 0.8595], ["O", 0.9956, 0.5096, 0.9622], ["O", 0.3353, 0.6666, 0.9603], ["O", 0.1514, 0.3112, 0.7472], ["O", 0.0429, 0.756, 0.797], ["Mg", 0.8545, 0.5042, 0.714], ["Mg", 0.679, 0.6752, 0.6649], ["Mg", 0.4206, 0.9924, 0.7212], ["O", 0.8843, 0.1349, 0.743], ["O", 0.5111, 0.5047, 0.6443], ["O", 0.5029, 0.0051, 0.9591], ["Mg", 0.1614, 0.166, 0.6623], ["Hf", 0.3281, 0.5008, 0.6665], ["O", 0.9939, 0.8348, 0.8609], ["Mg", 0.0338, 0.1201, 0.7709], ["O", 0.8479, 0.3012, 0.8313]]}, "structure_after_r2scan": {"lattice_angstrom": [[9.567, 5.524, 0.0], [-9.567, 5.524, 0.0], [0.0, 0.0, 46.467]], "sites_fractional": [["Ga", 0.001, 0.4994, 0.5973], ["Ga", 0.1682, 0.8349, 0.6035], ["Ga", 0.9997, 0.9978, 0.6027], ["Ga", 0.1719, 0.3316, 0.6029], ["Ga", 0.3371, 0.665, 0.6039], ["Ga", 0.335, 0.1667, 0.6041], ["Ga", 0.5027, 0.499, 0.6044], ["Ga", 0.6677, 0.8325, 0.6047], ["Ga", 0.5017, 0.9989, 0.6053], ["Ga", 0.6648, 0.3292, 0.6057], ["Ga", 0.8361, 0.6699, 0.605], ["Ga", 0.8294, 0.163, 0.6044], ["N", 0.1692, 0.6666, 0.5903], ["N", 0.3362, 0.9997, 0.5902], ["N", 0.167, 0.1637, 0.5894], ["N", 0.3364, 0.4992, 0.5894], ["N", 0.5017, 0.8334, 0.5904], ["N", 0.5028, 0.3334, 0.5902], ["N", 0.6686, 0.6666, 0.5904], ["N", 0.8335, 0.9998, 0.59], ["N", 0.6665, 0.1663, 0.5902], ["N", 0.8323, 0.4987, 0.5912], ["N", 0.0013, 0.8323, 0.5893], ["N", 0.0006, 0.3307, 0.591], ["Ga", 0.1691, 0.6687, 0.5474], ["Ga", 0.3346, 0.0007, 0.5484], ["Ga", 0.167, 0.1658, 0.5478], ["Ga", 0.3346, 0.5002, 0.5479], ["Ga", 0.501, 0.8342, 0.5485], ["Ga", 0.5002, 0.3334, 0.5484], ["Ga", 0.6665, 0.6668, 0.5485], ["Ga", 0.8329, 0.9994, 0.5482], ["Ga", 0.6659, 0.1663, 0.5484], ["Ga", 0.8307, 0.4998, 0.5479], ["Ga", 1.0, 0.8333, 0.5479], ["Ga", 0.9999, 0.3309, 0.5476], ["N", 0.0, 0.5, 0.5342], ["N", 0.1667, 0.8333, 0.5342], ["N", 0.0, 0.0, 0.5342], ["N", 0.1667, 0.3333, 0.5342], ["N", 0.3333, 0.6667, 0.5342], ["N", 0.3333, 0.1667, 0.5342], ["N", 0.5, 0.5, 0.5342], ["N", 0.6667, 0.8333, 0.5342], ["N", 0.5, 0.0, 0.5342], ["N", 0.6667, 0.3333, 0.5342], ["N", 0.8333, 0.6667, 0.5342], ["N", 0.8333, 0.1667, 0.5342], ["Ga", 0.0, 0.5, 0.492], ["Ga", 0.1667, 0.8333, 0.492], ["Ga", 0.0, 0.0, 0.492], ["Ga", 0.1667, 0.3333, 0.492], ["Ga", 0.3333, 0.6667, 0.492], ["Ga", 0.3333, 0.1667, 0.492], ["Ga", 0.5, 0.5, 0.492], ["Ga", 0.6667, 0.8333, 0.492], ["Ga", 0.5, 0.0, 0.492], ["Ga", 0.6667, 0.3333, 0.492], ["Ga", 0.8333, 0.6667, 0.492], ["Ga", 0.8333, 0.1667, 0.492], ["N", 0.1667, 0.6667, 0.4783], ["N", 0.3333, 1.0, 0.4783], ["N", 0.1667, 0.1667, 0.4783], ["N", 0.3333, 0.5, 0.4783], ["N", 0.5, 0.8333, 0.4783], ["N", 0.5, 0.3333, 0.4783], ["N", 0.6667, 0.6667, 0.4783], ["N", 0.8333, 1.0, 0.4783], ["N", 0.6667, 0.1667, 0.4783], ["N", 0.8333, 0.5, 0.4783], ["N", 0.0, 0.8333, 0.4783], ["N", 1.0, 0.3333, 0.4783], ["Ga", 0.1667, 0.6667, 0.4361], ["Ga", 0.3333, 1.0, 0.4361], ["Ga", 0.1667, 0.1667, 0.4361], ["Ga", 0.3333, 0.5, 0.4361], ["Ga", 0.5, 0.8333, 0.4361], ["Ga", 0.5, 0.3333, 0.4361], ["Ga", 0.6667, 0.6667, 0.4361], ["Ga", 0.8333, 1.0, 0.4361], ["Ga", 0.6667, 0.1667, 0.4361], ["Ga", 0.8333, 0.5, 0.4361], ["Ga", 0.0, 0.8333, 0.4361], ["Ga", 1.0, 0.3333, 0.4361], ["N", 0.0, 0.5, 0.4224], ["N", 0.1667, 0.8333, 0.4224], ["N", 0.0, 0.0, 0.4224], ["N", 0.1667, 0.3333, 0.4224], ["N", 0.3333, 0.6667, 0.4224], ["N", 0.3333, 0.1667, 0.4224], ["N", 0.5, 0.5, 0.4224], ["N", 0.6667, 0.8333, 0.4224], ["N", 0.5, 0.0, 0.4224], ["N", 0.6667, 0.3333, 0.4224], ["N", 0.8333, 0.6667, 0.4224], ["N", 0.8333, 0.1667, 0.4224], ["Ga", 0.0, 0.5, 0.3802], ["Ga", 0.1667, 0.8333, 0.3802], ["Ga", 0.0, 0.0, 0.3802], ["Ga", 0.1667, 0.3333, 0.3802], ["Ga", 0.3333, 0.6667, 0.3802], ["Ga", 0.3333, 0.1667, 0.3802], ["Ga", 0.5, 0.5, 0.3802], ["Ga", 0.6667, 0.8333, 0.3802], ["Ga", 0.5, 0.0, 0.3802], ["Ga", 0.6667, 0.3333, 0.3802], ["Ga", 0.8333, 0.6667, 0.3802], ["Ga", 0.8333, 0.1667, 0.3802], ["N", 0.1667, 0.6667, 0.3665], ["N", 0.3333, 1.0, 0.3665], ["N", 0.1667, 0.1667, 0.3665], ["N", 0.3333, 0.5, 0.3665], ["N", 0.5, 0.8333, 0.3665], ["N", 0.5, 0.3333, 0.3665], ["N", 0.6667, 0.6667, 0.3665], ["N", 0.8333, 1.0, 0.3665], ["N", 0.6667, 0.1667, 0.3665], ["N", 0.8333, 0.5, 0.3665], ["N", 0.0, 0.8333, 0.3665], ["N", 1.0, 0.3333, 0.3665], ["H", 0.3333, 1.0, 0.3445], ["H", 0.1667, 0.1667, 0.3445], ["H", 0.3333, 0.5, 0.3445], ["H", 0.5, 0.8333, 0.3445], ["H", 0.6667, 0.6667, 0.3445], ["H", 0.6667, 0.1667, 0.3445], ["H", 0.8333, 0.5, 0.3445], ["H", 0.0, 0.8333, 0.3445], ["H", 1.0, 0.3333, 0.3445], ["Ga", 0.9978, 0.503, 0.002], ["Ga", 0.1678, 0.8362, 0.0006], ["Ga", 0.9986, 0.0009, 1.0], ["Ga", 0.1682, 0.334, 0.0001], ["Ga", 0.3324, 0.6671, 0.0003], ["Ga", 0.3316, 0.167, 0.0005], ["Ga", 0.4988, 0.5018, 0.9986], ["Ga", 0.6657, 0.8335, 0.0009], ["Ga", 0.4984, 0.0021, 0.9987], ["Ga", 0.6666, 0.3346, 0.9986], ["Ga", 0.831, 0.6669, 0.9989], ["Ga", 0.8282, 0.1647, 0.0009], ["N", 0.1665, 0.6677, 0.0145], ["N", 0.334, 0.0027, 0.0143], ["N", 0.1647, 0.1666, 0.0141], ["N", 0.3336, 0.5007, 0.0136], ["N", 0.4993, 0.8351, 0.0134], ["N", 0.5, 0.3358, 0.0128], ["N", 0.6648, 0.6663, 0.0136], ["N", 0.8322, 0.0002, 0.0142], ["N", 0.6642, 0.1683, 0.0137], ["N", 0.8304, 0.5012, 0.014], ["N", 0.9979, 0.8336, 0.013], ["N", 0.999, 0.3335, 0.0132], ["Ga", 0.1671, 0.6671, 0.0561], ["Ga", 0.334, 0.0006, 0.0558], ["Ga", 0.1665, 0.1666, 0.0558], ["Ga", 0.3338, 0.5002, 0.0556], ["Ga", 0.4999, 0.834, 0.0555], ["Ga", 0.5004, 0.334, 0.0551], ["Ga", 0.6663, 0.6662, 0.0555], ["Ga", 0.8334, 1.0, 0.056], ["Ga", 0.6658, 0.1669, 0.0555], ["Ga", 0.8322, 0.5, 0.0557], ["Ga", 0.9994, 0.8331, 0.0554], ["Ga", 0.0001, 0.3332, 0.0556], ["N", 0.0, 0.5, 0.0697], ["N", 0.1667, 0.8333, 0.0697], ["N", 0.0, 0.0, 0.0697], ["N", 0.1667, 0.3333, 0.0697], ["N", 0.3333, 0.6667, 0.0697], ["N", 0.3333, 0.1667, 0.0697], ["N", 0.5, 0.5, 0.0697], ["N", 0.6667, 0.8333, 0.0697], ["N", 0.5, 0.0, 0.0697], ["N", 0.6667, 0.3333, 0.0697], ["N", 0.8333, 0.6667, 0.0697], ["N", 0.8333, 0.1667, 0.0697], ["Ga", 0.0, 0.5, 0.1118], ["Ga", 0.1667, 0.8333, 0.1118], ["Ga", 0.0, 0.0, 0.1118], ["Ga", 0.1667, 0.3333, 0.1118], ["Ga", 0.3333, 0.6667, 0.1118], ["Ga", 0.3333, 0.1667, 0.1118], ["Ga", 0.5, 0.5, 0.1118], ["Ga", 0.6667, 0.8333, 0.1118], ["Ga", 0.5, 0.0, 0.1118], ["Ga", 0.6667, 0.3333, 0.1118], ["Ga", 0.8333, 0.6667, 0.1118], ["Ga", 0.8333, 0.1667, 0.1118], ["N", 0.1667, 0.6667, 0.1256], ["N", 0.3333, 1.0, 0.1256], ["N", 0.1667, 0.1667, 0.1256], ["N", 0.3333, 0.5, 0.1256], ["N", 0.5, 0.8333, 0.1256], ["N", 0.5, 0.3333, 0.1256], ["N", 0.6667, 0.6667, 0.1256], ["N", 0.8333, 1.0, 0.1256], ["N", 0.6667, 0.1667, 0.1256], ["N", 0.8333, 0.5, 0.1256], ["N", 0.0, 0.8333, 0.1256], ["N", 1.0, 0.3333, 0.1256], ["Ga", 0.1667, 0.6667, 0.1677], ["Ga", 0.3333, 1.0, 0.1677], ["Ga", 0.1667, 0.1667, 0.1677], ["Ga", 0.3333, 0.5, 0.1677], ["Ga", 0.5, 0.8333, 0.1677], ["Ga", 0.5, 0.3333, 0.1677], ["Ga", 0.6667, 0.6667, 0.1677], ["Ga", 0.8333, 1.0, 0.1677], ["Ga", 0.6667, 0.1667, 0.1677], ["Ga", 0.8333, 0.5, 0.1677], ["Ga", 0.0, 0.8333, 0.1677], ["Ga", 1.0, 0.3333, 0.1677], ["N", 0.0, 0.5, 0.1815], ["N", 0.1667, 0.8333, 0.1815], ["N", 0.0, 0.0, 0.1815], ["N", 0.1667, 0.3333, 0.1815], ["N", 0.3333, 0.6667, 0.1815], ["N", 0.3333, 0.1667, 0.1815], ["N", 0.5, 0.5, 0.1815], ["N", 0.6667, 0.8333, 0.1815], ["N", 0.5, 0.0, 0.1815], ["N", 0.6667, 0.3333, 0.1815], ["N", 0.8333, 0.6667, 0.1815], ["N", 0.8333, 0.1667, 0.1815], ["Ga", 0.0, 0.5, 0.2236], ["Ga", 0.1667, 0.8333, 0.2236], ["Ga", 0.0, 0.0, 0.2236], ["Ga", 0.1667, 0.3333, 0.2236], ["Ga", 0.3333, 0.6667, 0.2236], ["Ga", 0.3333, 0.1667, 0.2236], ["Ga", 0.5, 0.5, 0.2236], ["Ga", 0.6667, 0.8333, 0.2236], ["Ga", 0.5, 0.0, 0.2236], ["Ga", 0.6667, 0.3333, 0.2236], ["Ga", 0.8333, 0.6667, 0.2236], ["Ga", 0.8333, 0.1667, 0.2236], ["N", 0.1667, 0.6667, 0.2373], ["N", 0.3333, 1.0, 0.2373], ["N", 0.1667, 0.1667, 0.2373], ["N", 0.3333, 0.5, 0.2373], ["N", 0.5, 0.8333, 0.2373], ["N", 0.5, 0.3333, 0.2373], ["N", 0.6667, 0.6667, 0.2373], ["N", 0.8333, 1.0, 0.2373], ["N", 0.6667, 0.1667, 0.2373], ["N", 0.8333, 0.5, 0.2373], ["N", 0.0, 0.8333, 0.2373], ["N", 1.0, 0.3333, 0.2373], ["H", 0.3333, 1.0, 0.2593], ["H", 0.1667, 0.1667, 0.2593], ["H", 0.3333, 0.5, 0.2593], ["H", 0.5, 0.8333, 0.2593], ["H", 0.6667, 0.6667, 0.2593], ["H", 0.6667, 0.1667, 0.2593], ["H", 0.8333, 0.5, 0.2593], ["H", 0.0, 0.8333, 0.2593], ["H", 1.0, 0.3333, 0.2593], ["Mg", 0.3166, 0.1683, 0.7149], ["O", 0.02, 0.4896, 0.7324], ["O", 0.3314, 0.3144, 0.9119], ["O", 0.996, 0.9133, 0.7524], ["Mg", 0.3323, 0.9989, 0.6632], ["O", 0.0048, 0.1688, 0.6874], ["O", 0.3352, 0.0644, 0.747], ["O", 0.8231, 0.1606, 0.9609], ["O", 0.3185, 0.9834, 0.865], ["O", 0.5875, 0.0898, 0.8128], ["Mg", 0.2461, 0.6208, 0.8751], ["Hf", 0.2213, 0.6552, 0.7185], ["O", 0.191, 0.1561, 0.8578], ["O", 0.3104, 0.8187, 0.9127], ["Mg", 0.3366, 0.0027, 0.9377], ["O", 0.1268, 0.6854, 0.8561], ["Hf", 0.8629, 0.7529, 0.7297], ["O", 0.9944, 0.9969, 0.6428], ["Hf", 0.0164, 0.8332, 0.669], ["O", 0.4878, 0.1752, 0.913], ["O", 0.1751, 0.4723, 0.6937], ["O", 0.7148, 0.9459, 0.7892], ["O", 0.2538, 0.3676, 0.8089], ["Hf", 0.1791, 0.9215, 0.7751], ["O", 0.4305, 0.7631, 0.8568], ["Hf", 0.6614, 0.6666, 0.9327], ["O", 0.1703, 0.0774, 0.7942], ["O", 0.5541, 0.0033, 0.7482], ["O", 0.1919, 0.0232, 0.9107], ["O", 0.8522, 0.3409, 0.9148], ["Hf", 0.6659, 0.1704, 0.6724], ["O", 0.1955, 0.3312, 0.6417], ["Hf", 0.9703, 0.6764, 0.8352], ["O", 0.4971, 0.6588, 0.6878], ["Mg", 0.2909, 0.2199, 0.8218], ["Mg", 0.4918, 0.0926, 0.7768], ["O", 0.4846, 0.1468, 0.6919], ["O", 0.806, 0.1465, 0.6438], ["O", 0.6804, 0.76, 0.7388], ["Hf", 0.4197, 0.9289, 0.8395], ["O", 0.1649, 0.5062, 0.9145], ["O", 0.3799, 0.3642, 0.6961], ["O", 0.1868, 0.7627, 0.7479], ["Hf", 0.8307, 0.0074, 0.9355], ["O", 0.5946, 0.298, 0.7859], ["O", 0.3537, 0.6133, 0.7403], ["Mg", 0.9934, 0.3347, 0.9461], ["O", 0.6711, 0.5089, 0.9132], ["O", 0.1208, 0.4904, 0.7881], ["O", 0.8199, 0.3036, 0.6991], ["Hf", 0.0633, 0.3527, 0.8209], ["O", 0.9963, 0.1779, 0.9149], ["Hf", 0.8347, 0.0045, 0.6693], ["O", 0.7799, 0.8431, 0.9082], ["O", 0.7748, 0.5121, 0.8214], ["Mg", 0.4995, 0.3341, 0.9373], ["O", 0.5002, 0.995, 0.6452], ["Mg", 0.0288, 0.5942, 0.7688], ["Mg", 0.0098, 0.3448, 0.8919], ["Hf", 0.2791, 0.454, 0.7705], ["O", 0.852, 0.8492, 0.6904], ["O", 0.6549, 0.9913, 0.9149], ["O", 0.5041, 0.6877, 0.9119], ["O", 0.9779, 0.6984, 0.7012], ["Mg", 0.6511, 0.1664, 0.933], ["O", 0.7913, 0.9441, 0.853], ["Hf", 0.1658, 0.6755, 0.9374], ["O", 0.4808, 0.4791, 0.7629], ["O", 0.1687, 0.3334, 0.96], ["O", 0.1777, 0.0159, 0.6877], ["O", 0.994, 0.0182, 0.96], ["Hf", 0.8325, 0.5016, 0.9317], ["O", 0.8307, 0.5805, 0.7525], ["Hf", 0.6985, 0.9559, 0.7482], ["Mg", 0.4926, 0.8244, 0.6675], ["Mg", 0.1361, 0.8406, 0.886], ["O", 0.6748, 0.8358, 0.6445], ["O", 0.681, 0.5571, 0.7037], ["O", 0.1653, 0.8411, 0.6427], ["Mg", 0.3288, 0.5023, 0.9348], ["O", 0.8483, 0.6891, 0.644], ["O", 0.3316, 0.9352, 0.8009], ["Hf", 0.6572, 0.2996, 0.8249], ["O", 0.4962, 0.5074, 0.958], ["Hf", 0.6231, 0.863, 0.8809], ["O", 0.3222, 0.1674, 0.9608], ["O", 0.4787, 0.2615, 0.8445], ["Hf", 0.5241, 0.5673, 0.7229], ["O", 0.3355, 0.1684, 0.6433], ["O", 0.8086, 0.6496, 0.9594], ["O", 0.0042, 0.6606, 0.9132], ["Hf", 0.7574, 0.0638, 0.8245], ["O", 0.6553, 0.3126, 0.6454], ["Mg", 0.6676, 0.4933, 0.7791], ["O", 0.1216, 0.4261, 0.8585], ["O", 0.3404, 0.8247, 0.694], ["Hf", 0.1675, 0.1649, 0.9343], ["Hf", 0.9995, 0.2993, 0.7172], ["O", 0.6743, 0.835, 0.9607], ["O", 0.6725, 0.9965, 0.6917], ["Hf", 0.3524, 0.1711, 0.8815], ["Mg", 0.0007, 0.0125, 0.8473], ["O", 0.9711, 0.1416, 0.814], ["Mg", 0.4962, 0.3259, 0.6646], ["O", 0.67, 0.3384, 0.9586], ["O", 0.1867, 0.8367, 0.9619], ["O", 0.3467, 0.6538, 0.6428], ["Mg", 0.485, 0.8356, 0.9389], ["O", 0.6135, 0.0208, 0.8596], ["O", 0.9928, 0.5057, 0.9619], ["O", 0.3301, 0.6645, 0.9604], ["O", 0.15, 0.2949, 0.7471], ["O", 0.0388, 0.7366, 0.7965], ["Mg", 0.8515, 0.492, 0.7141], ["Mg", 0.6769, 0.6666, 0.6653], ["Mg", 0.4147, 0.9806, 0.7213], ["O", 0.8822, 0.1277, 0.7439], ["O", 0.5102, 0.4968, 0.6443], ["O", 0.4989, 0.0041, 0.9593], ["Mg", 0.1597, 0.1581, 0.6626], ["Hf", 0.3265, 0.4916, 0.6667], ["O", 0.9899, 0.835, 0.8553], ["Mg", 0.0282, 0.1013, 0.7718], ["O", 0.8452, 0.2842, 0.8286]]}, "definitions": "The barrier for holes is the channel's valence edge less the insulator's, and that for electrons is the insulator's conduction edge less the channel's. By our own rule, the glass's valence edge passes over one filled level for every 20 anions, which in oxides usually puts it 0.2 to 0.7 eV under the highest, and with nitrogen can put it further. Its conduction edge passes over up to as many empty levels that are spread over fewer than ten atoms.", "run_times": ["r²SCAN and HSE06 on the channel's crystal (4 atoms): 11 s on 16 vCPUs (Intel Xeon).", "melt, quench and vibrations of the glass with PET-MAD, 6 runs (110 atoms): 1,648 to 2,528 s each on 4 vCPUs (AMD EPYC).", "r²SCAN relaxation of the glass in the DFT code, 6 runs (110 atoms): 123 to 495 s each on 16 vCPUs (AMD EPYC, Intel Xeon).", "levels of the glass in the DFT code, once with HSE06 and twice with dielectric-dependent PBE0, 6 runs (110 atoms): 381 to 506 s each on 16 vCPUs (AMD EPYC).", "melt and quench of the insulator on the channel with PET-MAD, 10 runs (292 atoms): 868 to 1,559 s each on 16 vCPUs (AMD EPYC, Intel Xeon).", "r²SCAN relaxation of the stack in the DFT code, 10 runs (382 atoms): 396 to 1,047 s each on 16 vCPUs (AMD EPYC, Intel Xeon)."]}